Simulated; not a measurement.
{"material": "amorphous SiO₂/largely crystalline HfO₂ with an oxide layer of 75% B and 25% In", "family": "dipole layers between amorphous silica and largely crystalline hafnia", "design": {"dopant": "B", "codopant": "In", "share": 25}, "added_cations_1e14_per_cm2": {"B": 5.44, "In": 1.81}, "method": "Learned potentials made this structure. NEP89 quenched the two films, and PET-MAD relaxed them, and then, with every mass set to 25 u, melted the middle of the stack at 5000 K, held it at 3200 K for 4.5 ps, cooled it to 1400 K in 9 ps and then to 100 K, and relaxed it. r²SCAN at 500 eV (PAW, Γ point, dipole correction) then relaxed it for up to 12 steps, towards 0.12 eV/Å. Atoms tagged 0 stayed where the potentials put them, and those tagged 2 moved as one body. The undoped stacks' and crystalline oxides' values were calculated beforehand in the DFT code, with the same PAW files. A threshold shift is the vacuum step of a blank, which is the same stack with a layer of HfO₂, less this stack's.", "check_against_measurements": "This method missed its check: for six elements, differences between mean shifts were 0.32 V off, where 0.25 was allowed and predicting no change gives 0.44. That supports a large change's direction, and not its size. The other quantities are unchecked. No measured shift was compared for B. No measured shift was compared for In.", "limits": "There is no silicon channel, gate metal or fixed charge, and the layer was put at the interface by hand. The potentials have no explicit long-range electrostatics. PET-MAD's energies favour large dipoles more than r²SCAN's do, so it probably exaggerates differences between layers. The slab's free faces can set its gap. The melt's height is fixed by an assumed volume for each oxide, which the added thickness mostly repeats.", "note": "This is one small glass. Its step scatters from glass to glass by 0.6 to 1.2 V, depending on the layer, so only the mean of many is a prediction. A state's shares are as the DFT code divides it among the atoms, and another division would give other shares.", "zero_of_the_shifts": "The blank only adds HfO₂ to HfO₂, which should shift nothing, yet its vacuum step lies 0.26 ± 0.05 V from that of the stack with no layer, for an unknown cause. So the zero of these shifts is unsure by about that much, and those from the blank were mostly more negative than the measured ones. This layer's mean shift is negative from the blank and positive from the stack with no layer, so the calculation doesn't show which way it moves a threshold.", "threshold_shift_of_all_cells_V": {"mean": -0.153, "standard_error": 0.076, "cells": 126, "mean_from_the_stack_with_no_layer": 0.111}, "r2SCAN": {"vacuum_step_hafnia_less_silica_eV": -0.638, "slab_gap_eV": 3.585, "highest_filled_state_shares": {"O": 0.95, "Si": 0.0, "Hf": 0.0, "In": 0.04, "B": 0.01}, "lowest_empty_state_shares": {"O": 0.53, "Si": 0.01, "Hf": 0.13, "In": 0.29, "B": 0.03}, "threshold_shift_V": -1.064, "largest_force_left_eV_per_angstrom": 0.742, "dopants": {"B": {"effective_coordination_number": 2.97, "oxygen_bond_angstrom": 1.374, "share_of_its_oxygens_on_Si": 0.28, "share_of_its_oxygens_on_Hf": 0.78}, "In": {"effective_coordination_number": 4.52, "oxygen_bond_angstrom": 2.125, "share_of_its_oxygens_on_Si": 0.11, "share_of_its_oxygens_on_Hf": 0.89}}, "Si_O_Si_bridges": 41, "oxygens_on_one_Si": 14, "O_O_bonds": 0}, "structure_from_the_learned_potentials": {"cell_angstrom": [10.5, 10.5, 29.0], "elements": "O O O O O Si Si Si Si O Si Si O O O O O O O O Si Si O O Si Si O O O O Si O O Si Si O O Si O O Si Si Si Si O Si O O O O O O Si Si O O O Si O O O O O Si O O O O O Si O O Hf O Hf Hf Hf Hf O O O O O O O O O O O Hf O O O O O O O O O O O O O O Hf Hf Hf O O O O O Hf Hf Hf O O O O O Hf Hf Hf Hf Hf Hf O Hf O Hf Hf O O O O O Hf Hf O O Hf O O O O O In In O B O B O O B O O O B B O O O B", "tags": "01101001111001001110010101100011110000111111101110000111000000000011100122111121112121122122212112121221121221212121121212212222112211112122211211111111111111111111", "positions_angstrom": [[1.5, 6.109, 8.761], [3.214, 2.761, 12.391], [9.87, 8.701, 12.675], [9.453, 1.032, 5.434], [0.118, 6.194, 12.825], [4.208, 8.184, 6.44], [9.647, 2.476, 6.229], [8.794, 8.469, 16.805], [0.354, 7.586, 12.026], [3.476, 9.159, 10.343], [8.215, 4.418, 9.6], [3.072, 6.487, 8.628], [7.533, 4.379, 8.131], [9.493, 7.169, 16.178], [8.498, 3.562, 5.816], [2.8, 2.696, 7.754], [2.398, 1.573, 10.114], [0.814, 3.708, 13.282], [6.518, 5.897, 13.039], [9.347, 2.106, 7.792], [7.524, 4.675, 6.544], [10.1, 4.808, 13.488], [7.769, 8.031, 7.873], [4.555, 0.633, 11.4], [6.704, 9.218, 7.903], [0.007, 6.587, 9.082], [3.204, 1.829, 18.325], [3.265, 4.152, 5.669], [8.193, 6.123, 6.16], [9.105, 8.671, 5.633], [3.079, 1.359, 11.588], [10.429, 0.547, 13.682], [9.095, 0.452, 9.932], [9.1, 1.665, 10.994], [9.963, 10.041, 5.946], [0.976, 9.902, 5.426], [5.645, 8.907, 6.718], [2.952, 1.328, 8.618], [8.047, 1.223, 12.192], [1.984, 0.537, 12.494], [7.228, 4.64, 12.32], [3.414, 7.805, 11.245], [2.422, 3.593, 13.539], [5.84, 7.391, 13.336], [8.811, 4.427, 12.591], [2.338, 2.895, 6.197], [0.086, 1.638, 11.59], [3.54, 6.598, 10.172], [9.522, 5.352, 9.438], [3.351, 7.867, 7.793], [0.69, 3.065, 6.065], [9.98, 10.101, 7.568], [4.397, 5.188, 6.307], [4.718, 10.159, 10.034], [5.951, 9.284, 9.413], [6.659, 3.162, 12.834], [5.934, 4.643, 6.104], [2.359, 10.478, 6.042], [3.961, 5.355, 7.876], [3.424, 9.337, 5.62], [2.252, 0.192, 7.674], [2.692, 1.472, 5.447], [4.458, 0.77, 8.882], [8.807, 7.499, 6.766], [10.143, 7.243, 7.629], [4.354, 6.725, 5.692], [0.016, 7.517, 10.414], [8.679, 2.981, 10.206], [7.118, 4.898, 10.704], [9.003, 0.622, 8.35], [7.481, 0.161, 7.92], [2.012, 7.803, 12.107], [4.01, 4.996, 23.145], [5.16, 3.245, 23.57], [8.332, 8.195, 19.523], [3.112, 6.477, 14.929], [8.507, 9.808, 13.668], [9.296, 3.575, 16.671], [10.41, 3.255, 23.574], [3.968, 10.154, 19.069], [6.776, 6.793, 19.947], [1.052, 3.281, 19.977], [2.718, 3.253, 23.52], [4.927, 7.295, 14.664], [5.481, 4.996, 21.756], [7.048, 1.158, 14.213], [9.326, 6.399, 19.55], [5.48, 8.498, 21.753], [10.407, 10.254, 23.568], [0.898, 1.306, 15.44], [7.965, 10.252, 23.519], [8.007, 8.502, 21.562], [5.481, 1.5, 21.751], [9.614, 2.039, 15.535], [2.715, 10.25, 23.516], [1.392, 10.227, 19.934], [1.012, 0.312, 17.253], [2.759, 1.505, 21.561], [5.427, 10.066, 16.361], [2.758, 8.504, 21.556], [8.636, 9.538, 15.601], [5.157, 10.249, 23.566], [5.155, 6.747, 23.568], [9.613, 4.73, 15.02], [7.653, 5.026, 19.32], [1.346, 10.255, 22.043], [0.884, 1.48, 19.013], [8.008, 5.001, 21.564], [10.406, 6.751, 23.57], [5.319, 4.791, 18.552], [7.963, 6.755, 23.519], [7.048, 9.958, 19.717], [6.599, 3.249, 22.044], [7.576, 1.466, 19.273], [1.349, 3.255, 22.045], [2.086, 8.658, 17.408], [2.576, 4.71, 18.607], [8.01, 1.504, 21.563], [0.282, 5.471, 17.205], [7.967, 3.252, 23.521], [3.882, 5.649, 19.661], [4.008, 8.498, 23.142], [9.258, 8.502, 23.147], [0.483, 5.104, 19.158], [6.595, 6.748, 22.044], [9.261, 5.001, 23.148], [2.714, 6.754, 23.512], [4.013, 1.498, 23.144], [1.687, 6.756, 19.899], [2.985, 3.481, 17.014], [6.596, 10.25, 22.044], [0.23, 8.504, 21.757], [4.209, 7.495, 19.019], [6.931, 3.268, 19.988], [9.519, 1.18, 19.193], [9.301, 3.982, 18.741], [9.262, 1.504, 23.148], [2.503, 8.657, 19.336], [0.231, 1.507, 21.757], [2.759, 4.998, 21.559], [1.344, 6.752, 22.041], [7.385, 8.019, 17.606], [0.953, 2.841, 17.19], [0.229, 5.003, 21.755], [7.223, 4.586, 17.256], [7.82, 2.079, 17.355], [5.578, 9.085, 18.111], [6.25, 1.374, 16.22], [1.204, 6.767, 15.41], [0.649, 0.861, 12.572], [4.732, 7.736, 12.167], [1.673, 9.708, 16.652], [5.188, 3.283, 16.66], [2.486, 2.732, 15.002], [4.239, 0.984, 18.697], [1.812, 9.922, 15.337], [5.536, 1.336, 18.577], [9.579, 8.944, 18.152], [7.196, 1.932, 13.112], [0.175, 6.462, 16.223], [3.061, 5.055, 13.592], [7.009, 8.536, 13.352], [3.462, 5.253, 16.309], [5.902, 4.199, 17.407]]}, "structure_after_r2SCAN": {"cell_angstrom": [10.5, 10.5, 29.0], "elements": "O O O O O Si Si Si Si O Si Si O O O O O O O O Si Si O O Si Si O O O O Si O O Si Si O O Si O O Si Si Si Si O Si O O O O O O Si Si O O O Si O O O O O Si O O O O O Si O O Hf O Hf Hf Hf Hf O O O O O O O O O O O Hf O O O O O O O O O O O O O O Hf Hf Hf O O O O O Hf Hf Hf O O O O O Hf Hf Hf Hf Hf Hf O Hf O Hf Hf O O O O O Hf Hf O O Hf O O O O O In In O B O B O O B O O O B B O O O B", "tags": "01101001111001001110010101100011110000111111101110000111000000000011100122111121112121122122212112121221121221212121121212212222112211112122211211111111111111111111", "positions_angstrom": [[1.5, 6.109, 8.761], [3.507, 3.015, 12.183], [10.063, 8.872, 12.619], [9.453, 1.032, 5.434], [0.246, 6.323, 12.768], [4.208, 8.184, 6.44], [9.647, 2.476, 6.229], [9.312, 8.79, 16.693], [0.494, 7.712, 11.999], [3.552, 9.187, 10.357], [8.246, 4.495, 9.582], [3.072, 6.487, 8.628], [7.533, 4.379, 8.131], [9.974, 7.479, 16.06], [8.498, 3.562, 5.816], [2.8, 2.696, 7.754], [2.456, 1.598, 10.129], [1.117, 3.857, 13.148], [6.831, 6.109, 13.04], [9.347, 2.106, 7.792], [7.524, 4.675, 6.544], [10.365, 4.91, 13.438], [7.769, 8.031, 7.873], [4.645, 0.692, 11.389], [6.704, 9.218, 7.903], [0.036, 6.649, 9.092], [3.906, 2.246, 18.298], [3.265, 4.152, 5.669], [8.193, 6.123, 6.16], [9.105, 8.671, 5.633], [3.252, 1.558, 11.555], [10.544, 0.754, 13.58], [9.1, 0.485, 9.932], [9.161, 1.758, 10.92], [9.963, 10.041, 5.946], [0.976, 9.902, 5.426], [5.645, 8.907, 6.718], [2.952, 1.328, 8.618], [8.134, 1.376, 12.138], [2.121, 0.952, 12.611], [7.45, 4.791, 12.347], [3.532, 7.822, 11.232], [2.75, 3.854, 13.372], [6.112, 7.592, 13.257], [9.027, 4.478, 12.613], [2.338, 2.895, 6.197], [0.181, 1.765, 11.432], [3.584, 6.617, 10.157], [9.537, 5.435, 9.436], [3.351, 7.867, 7.793], [0.69, 3.065, 6.065], [9.98, 10.101, 7.568], [4.397, 5.188, 6.307], [4.772, 10.193, 10.041], [5.985, 9.296, 9.418], [6.827, 3.346, 12.863], [5.934, 4.643, 6.104], [2.359, 10.478, 6.042], [3.961, 5.355, 7.876], [3.424, 9.337, 5.62], [2.252, 0.192, 7.674], [2.692, 1.472, 5.447], [4.458, 0.77, 8.882], [8.807, 7.499, 6.766], [10.143, 7.243, 7.629], [4.354, 6.725, 5.692], [0.128, 7.615, 10.389], [8.723, 3.055, 10.136], [7.237, 5.012, 10.737], [9.003, 0.622, 8.35], [7.481, 0.161, 7.92], [2.153, 7.895, 12.11], [4.816, 5.419, 23.084], [5.966, 3.668, 23.509], [9.093, 8.602, 19.451], [3.469, 6.793, 14.637], [8.707, 10.017, 13.584], [9.95, 3.788, 16.696], [11.216, 3.678, 23.513], [4.682, 10.577, 19.084], [7.566, 7.238, 19.905], [1.84, 3.701, 19.923], [3.524, 3.676, 23.46], [5.298, 7.605, 14.638], [6.286, 5.419, 21.695], [7.441, 1.444, 14.276], [10.114, 6.847, 19.452], [6.285, 8.921, 21.692], [11.212, 10.677, 23.508], [1.502, 1.399, 15.071], [8.77, 10.675, 23.458], [8.812, 8.925, 21.501], [6.287, 1.922, 21.69], [10.408, 2.227, 15.627], [3.521, 10.673, 23.455], [2.108, 10.64, 19.858], [1.944, 0.822, 17.031], [3.565, 1.928, 21.5], [5.962, 10.458, 16.377], [3.563, 8.926, 21.496], [8.933, 9.775, 15.476], [5.963, 10.672, 23.505], [5.961, 7.17, 23.508], [10.034, 4.883, 15.0], [8.389, 5.453, 19.257], [2.151, 10.678, 21.982], [1.668, 1.918, 18.925], [8.814, 5.424, 21.503], [11.212, 7.174, 23.509], [6.062, 5.251, 18.541], [8.769, 7.178, 23.458], [7.813, 10.392, 19.682], [7.405, 3.672, 21.983], [8.329, 1.87, 19.243], [2.154, 3.678, 21.984], [2.722, 9.061, 17.384], [3.36, 5.145, 18.45], [8.816, 1.927, 21.502], [0.973, 5.98, 17.105], [8.773, 3.675, 23.46], [4.573, 6.073, 19.599], [4.814, 8.921, 23.081], [10.064, 8.924, 23.086], [1.234, 5.495, 19.005], [7.4, 7.171, 21.984], [10.067, 5.424, 23.087], [3.52, 7.176, 23.451], [4.819, 1.921, 23.084], [2.479, 7.136, 19.831], [3.56, 3.845, 16.895], [7.402, 10.673, 21.983], [1.035, 8.926, 21.696], [4.936, 7.915, 18.968], [7.691, 3.685, 19.928], [10.272, 1.658, 19.01], [10.019, 4.412, 18.703], [10.068, 1.927, 23.087], [3.219, 9.075, 19.284], [1.037, 1.93, 21.696], [3.565, 5.421, 21.498], [2.15, 7.175, 21.98], [7.992, 8.35, 17.61], [1.594, 3.424, 17.315], [1.035, 5.426, 21.694], [7.92, 4.952, 17.224], [8.453, 2.429, 17.289], [6.254, 9.464, 18.101], [6.761, 1.789, 16.296], [1.638, 7.187, 15.179], [0.737, 1.116, 12.487], [4.847, 7.738, 12.168], [2.292, 10.051, 16.57], [5.814, 3.76, 16.64], [2.931, 2.994, 14.809], [4.936, 1.401, 18.686], [2.15, 9.995, 15.224], [6.239, 1.762, 18.555], [10.185, 9.376, 17.928], [7.419, 2.142, 13.129], [0.712, 6.882, 16.106], [3.312, 5.338, 13.313], [7.198, 8.788, 13.122], [3.809, 5.51, 15.962], [6.587, 4.631, 17.388]]}, "run_times": ["melt and quench of 2 cells with the learned potential PET-MAD, 64 runs (164 atoms): 2,029 to 5,369 s each on 4 vCPUs (AMD EPYC, Intel Xeon).", "r²SCAN relaxation, 127 runs (164 atoms): 110 to 740 s each on 16 vCPUs (AMD EPYC, Intel Xeon).", "HSE06 single point, 4 runs (164 atoms): 589 to 679 s each on 16 vCPUs (AMD EPYC)."]}